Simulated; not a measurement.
{"formula": "Ga3Al13", "space_group": "Amm2", "property": "plasma frequency and Fermi velocity", "method": {"name": "r²SCAN", "program": "The DFT code and BoltzTraP2 26.3.1", "known_error": "In our tests on 28 metals, its plasma frequencies missed the measured ones by 13% in the median and were mostly too high, most of all in the magnets Fe and FeSn, at 1.7 and 2.6 times the measured."}, "notes": ["BoltzTraP2 interpolated the bands from 13515 irreducible k-points. The sums over the Fermi surface are at 300 K, without spin–orbit coupling. The plasma frequency is Drude's, unscreened. All electrons are taken to have one mean free path λ, which isn't calculated. Correlations that make electrons heavier are left out."], "structure": {"cell": {"a": 7.95, "b": 8.043, "c": 8.053}, "sites": [["Ga", "2a", 0, 0, 0], ["Ga", "4c", 0.2537, 0, 0.2582], ["Al", "2a", 0, 0, 0.5067], ["Al", "2b", 0.5, 0, 0.0047], ["Al", "2b", 0.5, 0, 0.5076], ["Al", "4c", 0.2502, 0, 0.7547], ["Al", "4d", 0, 0.2482, 0.2542], ["Al", "4e", 0.5, 0.2479, 0.7559], ["Al", "8f", 0.2507, 0.2502, 0.506]], "relaxed_in": "r²SCAN", "starting_structure": "a calculated one from the Alexandria database"}, "values": {"plasma_frequency_eV": 10.25, "rms_fermi_velocity_1e5_m_per_s": 13.2, "resistivity_times_mean_free_path_1e-16_ohm_m2": 6.55, "lowest_plasma_frequency_eV": 9.98, "highest_plasma_frequency_eV": 10.45, "resistivity_times_mean_free_path_along_best_axis_1e-16_ohm_m2": 6.37, "resistivity_times_mean_free_path_along_worst_axis_1e-16_ohm_m2": 6.83}, "ground_state": {"method": "r²SCAN", "program": "dft", "energy_above_hull_meV_per_atom": 40, "magnetic_order": "none"}, "notes_on_the_results": {"notes": ["The plasma frequency is 10.45 eV along b, 10.30 along c and 9.98 along a, with a root mean square of 10.25. On their own k-mesh, these sums have 0.37 states per eV and atom at the Fermi level.", "The resistivity times λ is 6.37 × 10⁻¹⁶ Ω m² along b, 6.48 along c and 6.83 along a, with a harmonic mean of 6.55."]}, "run_times": {"this_property": ["r²SCAN single point with band energies, 25 runs (16 atoms, 192 k-points): from 12 s (bands at 55 k-points) to 69 s (bands at 1,635 k-points) on 16 vCPUs (AMD EPYC), summing to 18 min.", "BoltzTraP2, band interpolation and Boltzmann transport, 5 runs (16 atoms): from 20 s (11 bands, 55 irreducible k-points) to 58 s (12 bands, 2,329 irreducible k-points) on 4 vCPUs (AMD EPYC), summing to 2.6 min.", "BoltzTraP2, band interpolation and Boltzmann transport, 2 runs (16 atoms, 12 bands): 2.2 min (6,540 irreducible k-points) and 17 min (13,515 irreducible k-points) on 32 vCPUs (AMD EPYC).", "Together these used 15 vCPU-hours."]}}